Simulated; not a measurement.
{"formula": "Cu2ZnSnS4", "space_group": "I-4", "property": "point defect", "of": {"defect": "N on S's site"}, "method": {"name": "DD-RSH-CAM supercell at one k-point, with the atoms held where r²SCAN left them after a search in PBEsol, and corrected for its size", "program": "VASP 6.6.1, with our DFT code for the band gap and the permittivities, and pydefect 0.10.1 for the correction", "known_error": "Four deep acceptors' levels were 0.4 to 1.2 eV deeper than measured."}, "notes": ["Those differ slightly, which adds to the error of any difference between the runs, and can by itself fail a check.", "Charges from +1 to −1 were calculated, in a supercell of 48 atoms whose images lie 10.1 Å apart. There, at one mean-value k-point, away from Γ, VASP relaxed eight defect structures with PBEsol, and then, with r²SCAN, the best at each charge that the defect held. A relaxation stops, often at its first step in the second functional, once it is predicted to gain under 4 meV more in the first or 8 meV in the second, and that gain is counted. One that runs out of steps may have up to 50 meV left. The size correction (after Kumagai and Oba) uses a static permittivity of 10.8 to 11.3 by axis, from our DFT code's perturbation theory with r²SCAN. That functional gives this crystal a direct gap of only 0.48 eV, so the permittivity is a rough one, from a coarse k-mesh that avoids the points of high symmetry.", "VASP then ran DD-RSH-CAM on two of the defect's structures and on the perfect cell, with the atoms held. Those are the states that were stable in r²SCAN or might become so, and the hybrid hasn't tested any other charge. The valence-band top is the perfect cell's highest level, moved by r²SCAN's step from its k-point to the true top, and the gap of 1.7 eV is DD-RSH-CAM's by our DFT code. These values leave out spin–orbit coupling, which hardly changes the ground state's gap. DD-RSH-CAM's share of exact exchange falls from 100% at short range to 11% at long range, which is the inverse of the crystal's electronic permittivity, and is half way between at 0.4 Å. In our tests DD-RSH-CAM gives Cu₂O its measured gap, but makes those of CuCl, CuBr and CuI 0.5 to 0.8 eV too wide.", "Only the nearest neighbours are listed, so longer bonds may be left out.", "The remaining notes are on the crystal's structure and ground state.", "r²SCAN puts Cu's and Ag's filled d levels too high, so such a compound's gap is typically 0.6 to 1.1 eV too narrow, and can close."], "caution": "Some of these results are doubtful; see the notes after them.", "values": {"host_band_gap_eV": 1.74, "stable_charges": [0, -1], "transition_levels": [{"charges": "0/-1", "above_valence_band_eV": 1.15, "below_conduction_band_eV": 0.59}]}, "structure": {"cell": {"a": 5.414, "c": 10.823}, "sites": [["Cu", "2a", 0, 0, 0], ["Cu", "2c", 0, 0.5, 0.25], ["Zn", "2b", 0, 0, 0.5], ["Sn", "2d", 0, 0.5, 0.75], ["S", "8g", 0.2422, 0.2642, 0.3791]], "relaxed_in": "r²SCAN", "starting_structure": "a measured one from the Crystallography Open Database"}, "ground_state": {"method": "r²SCAN", "program": "our DFT code", "energy_above_hull_meV_per_atom": 2, "magnetic_order": "none"}, "notes_on_the_results": {"notes": ["As the Fermi level rises through the gap, the defect's charge goes from 0 to −1. (0/−1) lies 1.15 eV above the valence-band top and 0.59 eV below the conduction-band bottom. No positive state was found to be stable in the gap.", "Counting from the valence-band top, the study from r²SCAN's energies, in HSE06's gap of 1.3 eV, has (0/−1) at 0.07 eV. That puts (0/−1) 1.24 eV below HSE06's conduction-band bottom.", "At a charge of −1, it has 1 Zn at 1.96 Å, 2 Cu at 1.98 Å and 1 Sn at 2.03 Å, where S had 2 Cu at 2.30 Å, 1 Zn at 2.34 Å and 1 Sn at 2.44 Å. At a charge of 0, with one unpaired electron and 89% of the atoms' spin on one Cu, it has 1 Zn at 1.96 Å, 2 Cu at 1.98 Å and 1 Sn at 2.05 Å, where S had 2 Cu at 2.30 Å, 1 Zn at 2.34 Å and 1 Sn at 2.44 Å.", "At a charge of 0, DD-RSH-CAM leaves a force of 1.3 eV/Å, net of any in the perfect cell, on an atom, so that state might gain up to some tenths of an eV by relaxing."]}, "run_times": {"this_property": ["Our DFT code, r²SCAN DFPT permittivity and Born charges with their ground state (8 atoms, 245 k-points, 245-point k-mesh for the density and further k-points of its own for the field's response): 53 s on 16 vCPUs (AMD EPYC).", "Our DFT code, RPA@r²SCAN dielectric matrix at one q-point with its ground state (8 atoms, 4 k-points, 662 empty bands, 150 eV screening cutoff): 10 s on 16 vCPUs (Intel Xeon).", "Our DFT code, DD-RSH-CAM single point (8 atoms, 5×5×5 k-mesh): 53 s on 16 vCPUs (AMD EPYC).", "Our DFT code, DD-RSH-CAM's screened stand-in single point with band energies (8 atoms, 5×5×5 k-mesh, bands at 1 k-point): 61 s on 16 vCPUs (AMD EPYC).", "Our DFT code, HSE06 single point with band energies (8 atoms, 5×5×5 k-mesh, bands at 1 k-point): 61 s on 16 vCPUs (AMD EPYC).", "Our DFT code, r²SCAN single point with band energies (8 atoms, 128 k-points, bands at 4 k-points): 10 s on 4 vCPUs (AMD EPYC).", "Our DFT code, r²SCAN DFPT permittivity and Born charges with their ground state (8 atoms, 4×4×4 k-mesh): 4.4 min on 4 vCPUs (AMD EPYC).", "Our DFT code, r²SCAN DFPT Γ-point phonons with their ground state (8 atoms, 4×4×4 k-mesh): 4.3 min on 16 vCPUs (AMD EPYC).", "pydefect, finite-size charge corrections, 8 runs: 2 to 4 s each on 4 vCPUs, summing to 21 s.", "Its runs, timed or not, include those on the perfect crystal, and the semilocal search for the defect's structures."]}}